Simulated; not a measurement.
{"film": "amorphous In–Ga oxide (In:Ga = 1:1)", "defect": "one H in an oxygen vacancy", "method": "Plane-wave PAW DFT in VASP 6.6.1, with the potentials In_d, Ga_d_GW, Zn, O and H, at 450 eV, in a periodic amorphous cell of about 72 metal atoms, made self-consistent at the one k-point (¼, ¼, ¼). Each run begins with a rough one in PBEsol, which in a charged cell gives a BRMIX warning, as it starts from neutral atoms. Every run is a single point at a structure that r²SCAN relaxed in our DFT code, in a cell that a learned potential had quenched. A defect's structure is a minimum from a search about one site. It needn't be the lowest there, nor its charge the stable one. The cell has one defect for about 100 O, and a uniform background cancels any charge. Its O are matched to the perfect film's by the least movement, which also names any vacant site, and a distance from the defect is from the nearest of that site and its H. r²SCAN and LAK are meta-GGAs, and HSE06 is a screened hybrid. A shift is a core electron's binding energy, as XPS sees it, less its element's mean in the perfect cell. An initial-state shift has no hole, and is that of the depth of r²SCAN's 1s level, for the metals too. A shift with the hole comes from the cost in total energy of taking an electron from one atom's O 1s, In 3d, Ga 2p or Zn 2p shell and out of the cell, while the valence electrons relax, without spin, and the atoms and the other core electrons are held. That cost less the 1s level's depth is set against its mean over eight O, or two atoms of that metal, drawn at random from the perfect cell, and the difference is added to the initial-state shift. A defect's cell is aligned with the perfect one on the levels of the half of the atoms that lie furthest from the defect. The atoms described are any hydroxyl's O, the nearest metal to any H on metal and, where electrons are trapped, the nearby metal or pair of metals whose spheres gain most s electrons in r²SCAN. Beside an H, those must also match the metals that hold the electrons in our DFT code. If that leaves no O or no metal, the most changed one is added, which is that within 4 Å whose 1s level the defect moves most, up or down. In, Ga and Zn count as bonded to O within 2.65, 2.35 and 2.5 Å, and to H within 2.45, 2.2 and 2.25, and H to O within 1.3.", "film's_making": "The film is modelled by 8 cubic, periodic and stoichiometric cells of 180 atoms, with no surface and no hydrogen of their own. A learned potential cooled each from a melt, at 10 K/ps from 1,900 to 700 K, at no pressure. r²SCAN relaxed the cells to zero pressure, though a cube keeps a shear stress of about 1 GPa, and aged them: it put a vacancy (neutral, and +2) or a proton at each O, or a hydride beside each metal atom, relaxed, undid that and relaxed again, and kept any form that was over 0.04 eV lower with no O–O or metal–metal bond. A wider search can still find lower ones. A sputtered or ALD film isn't made so, and its structure may differ.", "known_errors": "An initial-state shift can have the wrong sign beside a defect: in our first 450 or so defects, r²SCAN's hole added 0.4 to 1.0 eV at a hydroxyl, and took 0.3 to 1.0 eV from a metal with trapped electrons, 0.2 ± 0.1 from a hydride's metal and 0.1 ± 0.2 from an O beside a vacancy. Beside a charged defect that was alone, with no free carriers, the shifts would be roughly 0.2 eV higher for each positive charge and lower for each negative one, which can be 100% of them, and that isn't added. The few drawn atoms leave the zero of the shifts with a hole unsure by about 0.04 eV, or 8% of a shift of 0.5 eV. In five defects' cells, a cutoff of 600 eV or four k-points moved r²SCAN's shifts by at most 0.01 eV, or 2% of their mean size. Between gases, such shifts were within about 5% of those of PySCF with all electrons, though each metal had only two or three gases. No larger cell was tried, and no second code has repeated a film.", "lab_check": "Against hydroxyls' measured O 1s shifts in eight crystalline hydroxides and oxyhydroxides, r²SCAN's were 14% (0.16 eV) off on average, mostly too small, which passes our bar of 25%. LAK's and HSE06's were 12% off. In amorphous InGaZnO₄, ZnGa₂O₄ and ZnAl₂O₄, seven separations of O 1s from a metal's line, less the same in that metal's own oxide, were 92% (0.23 eV) off in r²SCAN, which misses that bar, though the sources themselves scatter by 0.1 to 0.3 eV. The shifts of metal–metal bonds in GaSe and InSe had the right sign and were 33% too small, but are too few for a test. No shift at a vacancy or a hydride was checked.", "series": "XPS shifts: single H atoms in oxygen vacancies in amorphous In–Ga oxide (In:Ga = 1:1)", "cell": {"name": "cell 3, site 149", "atoms_with_no_defect": "In36 Ga36 O108", "side_Å": 13.2, "film's_density_g/cm³": 6.02}, "charge": "−1", "hydrogen_is": "H on metal", "metals_about_the_vacant_site_in_the_perfect_film": "InGa3", "atoms_within_4_Å_of_the_defect_or_described_below,_by_their_numbers_in_this_cell,_xyz_in_Å": "the vacant site: 1.11 -0.05 -1.44; H 179: 0.00 0.00 0.00; In 19: 1.85 0.55 -2.57; Ga 48: -0.60 1.15 -1.00; Ga 68: 2.04 -0.88 -0.27; In 31: -0.53 -0.62 1.73; O 107: -0.28 0.97 -2.78; O 113: 0.95 -1.89 0.89; O 106: -2.24 0.37 -0.79; O 157: 0.36 2.46 -0.14; O 121: 2.39 0.61 1.04; O 82: 1.73 -2.66 -1.45; O 143: 0.97 -1.01 -3.97; Ga 53: 0.53 -2.34 -2.83; O 132: -1.14 1.32 2.22; O 103: 2.96 2.34 -1.46; O 120: -0.92 -2.32 -1.74; Ga 69: 2.14 2.26 0.25; O 160: 3.88 -1.25 -0.45; O 169: -2.21 -1.93 1.58; O 122: 2.62 1.68 -4.13; In 0: 0.02 -3.55 -0.22; In 15: -2.83 -1.44 -1.69; In 29: -0.69 0.25 -4.73; O 166: -0.26 -1.90 3.42", "about_this_form": ["A wider search in r²SCAN has since found a lower form at this site and charge.", "Its H is bonded as at charge +1, and metals nearby trap the two further electrons. Except in Ga-rich films with no In, such forms nearly always lie over their site's form at +1 in HSE06, even with the Fermi level at the conduction edge.", "The film doesn't go back once this defect is undone, so its changes include a lasting rearrangement."], "atoms": [{"line": "O 1s of atom 106", "is": "the most changed O within 4 Å", "neighbours_(and_how_many_O_each_metal_has)": "Ga at 1.83 Å (3 O), In at 2.06 Å (6 O), In at 2.10 Å (5 O)", "from_the_defect_Å": 2.4, "in_the_perfect_film": "Ga at 1.82 Å (4 O), In at 2.23 Å (5 O), In at 2.39 Å (6 O), In at 2.41 Å (5 O)", "moved_from_there_Å": 0.6, "initial-state_shift_in_r²SCAN_eV": -0.14, "of_which_the_change_from_the_perfect_film_eV": -0.58, "shift_with_the_hole_eV": {"r²SCAN": -0.19, "LAK": -0.2, "HSE06": -0.2}}, {"line": "Ga 2p of atom 48", "is": "the nearest metal to an H on metal", "neighbours": "O at 1.82, 1.83 and 1.84 Å; H at 1.64 Å; nearest metal In at 2.97 Å", "from_the_defect_Å": 1.64, "in_the_perfect_film": "O at 1.82, 1.83, 1.84 and 1.92 Å; nearest metal In at 2.77 Å", "moved_from_there_Å": 0.25, "initial-state_shift_in_r²SCAN_eV": 0.08, "of_which_the_change_from_the_perfect_film_eV": -0.04, "shift_with_the_hole_eV": {"r²SCAN": -0.16, "LAK": -0.19, "HSE06": -0.17}}, {"line": "In 3d of atom 19", "is": "a metal with a share of the trapped electrons", "neighbours": "O at 2.07, 2.18, 2.28 and 2.38 Å; nearest metal Ga at 2.72 Å", "from_the_defect_Å": 1.48, "in_the_perfect_film": "O at 2.06, 2.16, 2.18, 2.22, 2.25 and 2.30 Å; nearest metal Ga at 2.77 Å", "moved_from_there_Å": 0.99, "s_electrons_gained_in_r²SCAN": 0.19, "initial-state_shift_in_r²SCAN_eV": -0.07, "of_which_the_change_from_the_perfect_film_eV": -0.24, "shift_with_the_hole_eV": {"r²SCAN": -0.62, "LAK": -0.63, "HSE06": -0.67}}, {"line": "Ga 2p of atom 68", "is": "a metal with a share of the trapped electrons", "neighbours": "O at 1.89, 1.89, 2.02 and 2.16 Å; nearest metal In at 2.72 Å", "from_the_defect_Å": 1.71, "in_the_perfect_film": "O at 1.86, 1.89, 1.90, 1.94 and 2.05 Å; nearest metal Ga at 3.00 Å", "moved_from_there_Å": 0.2, "s_electrons_gained_in_r²SCAN": 0.07, "initial-state_shift_in_r²SCAN_eV": 0.04, "of_which_the_change_from_the_perfect_film_eV": 0.06, "shift_with_the_hole_eV": {"r²SCAN": -0.47, "LAK": -0.51, "HSE06": -0.49}}], "other_atoms_within_4_Å": {"columns": "the atom (and its neighbours), its distance from the defect in Å, its initial-state shift in r²SCAN, and the change in that from the perfect film, in eV", "rows": ["In 31 (4 O and 1 H, was 5 O) 1.91 0.23 -0.11", "O 107 (In2Ga) 2.18 -0.47 -0.18", "O 113 (In2Ga) 2.30 -0.48 -0.29", "O 157 (InGa2) 2.49 -0.18 -0.03", "O 121 (InGa2) 2.68 0.29 -0.02", "O 82 (In2Ga2) 2.69 0.04 -0.05", "O 143 (In3Ga) 2.71 0.39 0.15", "Ga 53 (4 O, was 5 O) 2.74 0.14 0.02", "O 132 (InGa2) 2.82 0.35 -0.11", "O 103 (In3Ga) 3.02 0.48 -0.27", "O 120 (In2Ga) 3.04 0.22 0.08", "Ga 69 (4 O) 3.04 0.10 -0.07", "O 160 (InGa2) 3.18 -0.13 -0.34", "O 169 (In2Ga) 3.33 0.07 -0.07", "O 122 (InGa2) 3.54 -0.33 -0.29", "In 0 (6 O) 3.56 0.29 -0.02", "In 15 (5 O) 3.60 0.10 -0.07", "In 29 (5 O) 3.76 0.22 -0.02", "O 166 (InGa2) 3.92 0.00 -0.01"]}, "initial-state_shifts_in_r²SCAN_of_the_cell's_107_O": {"mean_change_from_the_perfect_film_of_the_14_within_4_Å_eV": -0.14, "greatest_eV": {"here": 0.67, "at_the_same_sites_in_the_perfect_film": 0.81}, "number_over_+0.8_eV": {"here": 0, "at_the_same_sites_in_the_perfect_film": 1}}, "rough_addition_to_the_shifts_beside_the_defect_if_it_were_alone,_with_no_background_or_free_carriers,_as_a_point_charge_in_the_film's_calculated_static_permittivity_eV": -0.2, "mean_seconds_for_one_hole_on_16_vCPUs,_with_the_last_two_starting_from_r²SCAN's_orbitals": {"the start in PBEsol": 317, "r²SCAN": 531, "LAK": 679, "HSE06": 3115}, "run_times": ["r²SCAN ground state, with core levels and field gradients, in VASP, 2 runs (180 atoms): 501 to 560 s each on 16 vCPUs (Intel Xeon).", "single points with a core hole in r²SCAN, then LAK, then HSE06, in VASP, 4 runs (180 atoms): 3,382 to 5,521 s each on 16 vCPUs (AMD EPYC).", "LAK ground state, with core levels and field gradients, in VASP (180 atoms): 1,040 s on 16 vCPUs (AMD EPYC).", "HSE06 ground state, with core levels and field gradients, in VASP (180 atoms): 3,137 s on 16 vCPUs (AMD EPYC)."]}